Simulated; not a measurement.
{"formula": "K2LiBaBr5", "space_group": "Cmc2_1", "property": "refractive index and optical absorption", "method": {"name": "r²SCAN+rVV10 by independent particles, moved to HSE06's gap, without excitons, local fields, phonons or spin–orbit coupling", "program": "dft", "known_error": "In our tests on 54 crystals with direct gaps over 1.2 eV, it missed the refractive index measured below the gap by 3% on average, while Abbe numbers were about a quarter too high, and absorption near the edge was often only half the measured."}, "notes": ["The onsets rest on HSE06's gap, which is too narrow in such halides, and leave out excitons, which lower a real edge and so take back part of that error. In our tests on five, that gap lay from 1.5 eV under the measured edge of absorption to 0.3 above it.", "The remaining notes are on the crystal's structure and ground state.", "The gap of a halide in r²SCAN+rVV10 is typically 25 to 35% too narrow, by our tests."], "caution": "Some of these results are doubtful; see the notes after them.", "values": {"refractive_index_at_long_wavelengths": 1.75, "electronic_permittivity": 3.06, "refractive_index_at_589_nm": 1.78, "refractive_index_at_589_nm_by_polarisation": {"along a": 1.79, "along b": 1.79, "along c": 1.77}, "birefringence_at_long_wavelengths": 0.015, "birefringence_at_589_nm": 0.015, "abbe_number": 35, "onset_of_direct_absorption_at_1_per_μm_eV": 5.55, "onset_above_band_gap_eV": 0.08, "onset_of_direct_absorption_at_10_per_μm_eV": 6.26, "direct_absorption_at_589_nm_per_μm": 0, "efficiency_of_an_ideal_solar_cell_0.5_μm_thick_by_direct_absorption_percent": 0.0}, "structure": {"cell": {"a": 4.734, "b": 18.61, "c": 12.656}, "sites": [["K", "4a", 0, 0.1512, 0], ["K", "4a", 0, 0.1894, 0.3044], ["Li", "4a", 0, 0.5, 0.3978], ["Ba", "4a", 0, 0.0972, 0.6325], ["Br", "4a", 0, -0.0182, 0.8455], ["Br", "4a", 0, 0.3401, 0.9724], ["Br", "4a", 0, 0.363, 0.3132], ["Br", "4a", 0, 0.2724, 0.6438], ["Br", "4a", 0, 0.527, 1.0931]], "relaxed_in": "r²SCAN+rVV10", "starting_structure": "a calculated one from the Alexandria database"}, "ground_state": {"method": "r²SCAN+rVV10", "program": "dft", "energy_above_hull_meV_per_atom": 18, "magnetic_order": "none"}, "notes_on_the_results": {"notes": ["Every transition is moved up by 0.57 eV, which makes the least direct gap 5.46 eV, as in HSE06. That is also its band gap.", "The transition across r²SCAN+rVV10's least direct gap, at Γ, is allowed: its Kane energy 2|p|²/m is 2.10 eV, as a mean over polarisations (0.00 along a, 6.3 along b and 0.00 along c).", "Some polarisation reaches 1 per μm at 5.48 eV, and at 5.81 eV all of them do, a spread of 0.33 eV. By axis, it is first reached at 5.81 eV along a, 5.48 eV along b and 5.67 eV along c.", "Up to 12 eV, the mean ε₂, smoothed by 0.1 eV, has a peak of 5.1 at 7.8 eV.", "Spin–orbit coupling, which is left out, narrows the band gap by 0.10 eV, and may move the onsets by as much.", "The remaining notes are on the crystal's structure and ground state.", "The crystal's relaxation moved far from the starting structure."]}, "run_times": {"this_property": ["HSE06 single point with band energies (18 atoms, 10 k-points, bands at 4 k-points): 21 s on 16 vCPUs (Intel Xeon).", "r²SCAN+rVV10 single point with independent-particle optics (18 atoms, 48 k-points, 24-point k-mesh for the optics, 173 bands, k·p interpolation between the k-points): 3.7 min on 4 vCPUs (Intel Xeon).", "r²SCAN+rVV10 single point with independent-particle optics (18 atoms, 48 k-points, 1 k-point for the optics, 63 empty bands): 2.0 min on 4 vCPUs (Intel Xeon).", "Together these used 28 vCPU-minutes."]}}